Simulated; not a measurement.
{"formula": "CaNi4GeP2", "space_group": "P4/mmm", "property": "band gap", "method": {"name": "HSE06, without phonons or spin–orbit coupling", "program": "dft", "known_error": "In our tests HSE06 closed several narrow gaps, of up to 0.3 eV, and an optical one of 0.75 eV. A zero can also be false where the real crystal has a lower symmetry."}, "values": {"band_gap_eV": 0.0}, "structure": {"cell": {"a": 3.888, "c": 7.276}, "sites": [["Ca", "1a", 0, 0, 0], ["Ni", "4i", 0, 0.5, 0.3128], ["Ge", "1b", 0, 0, 0.5], ["P", "2h", 0.5, 0.5, 0.161]], "relaxed_in": "r²SCAN", "starting_structure": "a calculated one from the Alexandria database"}, "ground_state": {"method": "r²SCAN", "program": "dft", "energy_above_hull_meV_per_atom": 57, "band_gap_eV": 0.0, "magnetic_order": "none"}, "run_times": {"this_property": ["HSE06 single point with band energies (8 atoms, 128 k-points, bands at 6 k-points): 15 s on 16 vCPUs (AMD EPYC)."]}}